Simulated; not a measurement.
{"guest": "O", "face": "Ta(110)", "about": "O on the face and between the atoms under it. That bears on whether it gathers at the face of a growing film of Ta, or is buried in it.", "coverage": "1 O atom in the cell, or 1.6 on each nm²", "method": "Plane-wave PAW DFT in VASP 6.6.1, with its usual datasets at 450 eV. rev-vdW-DF2 made the structures, from the proposals of the learned potential PET-MAD. RPBE, BEEF-vdW and r²SCAN+rVV10 are single points on those, with all lengths scaled to each one's own lattice. The face is an ideal one, in a small cell with no other defect, and energies are electronic unless they say otherwise. The slab is Ta48, 11.6 Å thick with its lowest 16 atoms held, in a cell of 0.62 nm² by 25.2 Å. Its k-mesh is 3×3 for structures and 4×4 shifted for energies, which are extrapolated from a Gaussian smearing of 0.2 eV, and have a dipole correction. The slab's runs have no spin, and each state was tested for a magnet from one start in rev-vdW-DF2. Against rev-vdW-DF2's, lengths are +1.2% in RPBE, +0.7% in BEEF-vdW, +0.1% in r²SCAN+rVV10. A depth is measured from the surface that a ball of radius 4 Å traces as it rolls over the film's nuclei. An atom is on the face where that is negative, shallow down to 2.15 Å, and deep from there to 4.3 Å.", "search": "PET-MAD relaxed 69 starts of the atom, on the face and under it, and found 5 minima that leave the other atoms on their sites. DFT relaxed the lowest few of each zone, and also started in up to three shallow holes where PET-MAD has no minimum. A zone's state is the lowest that ended there. Any structure in which whole planes of the film had slid was set aside, even if lower, since these values are for the unfaulted film. PET-MAD then tried 8 bands between near minima, and 48 pushes of the atom. A top is the highest saddle that DFT converged on the lowest route that was found between two states, and was followed down on both sides. A route may begin at any site on the face whose depth is less than −0.8 Å, since moves along the face are taken to be easier. A lower state or route may exist, and a hop this near the face needn't have the bulk's barrier.", "known_errors": ["Our check against measurements, mostly quoted ones, had only lone atoms in pure metals, with no halogen and only two on a lattice site. It added the interstitials' zero-point energies. For the deepest H's energy against the enthalpy of solution in the bulk, in 14 cases (H), rev-vdW-DF2 was off by a mean 0.11 eV (24% of their mean size), and by 21% in the changes between them, which met our mark. The first figure is 42% in RPBE, 52% in BEEF-vdW and 23% in r²SCAN+rVV10. For the face's state against the deepest, beside the enthalpy of segregation, in 15 cases (C, S, Si and H), rev-vdW-DF2 was off by a mean 0.29 eV (23% of their mean size), and by 56% in the changes between them, which missed our mark. The first figure is 25% in RPBE, 25% in BEEF-vdW and 30% in r²SCAN+rVV10. Those on a lattice site were off by 0.70 eV (50%) and 0.75 eV (79%), against measurements that we had marked beforehand as weak.", "For the barriers against measured ones, most of which are of diffusion in the bulk and were set beside the inner hop's, in 15 cases (C, H, N and O), rev-vdW-DF2 was off by a mean 0.24 eV (18% of their mean size), and by 34% in the changes between them, which missed our mark. The first figure is 17% in RPBE, 19% in BEEF-vdW and 19% in r²SCAN+rVV10.", "In random samples, the differences between a case's states and tops moved by a mean 0.01 eV (1% of their mean size) and at most 0.10 eV, in 174 cases, with two more k-points each way in rev-vdW-DF2. Lone atoms' formation energies then moved by a mean 0.01 eV (1% of their mean size) and at most 0.14 eV, in 171 cases. The Bader charges' grid wasn't tested.", "Our DFT code, a second code with its own datasets, differed on the energies between states and tops by a mean 0.02 eV (1% of their mean size) and at most 0.14 eV, in 122 cases, and in r²SCAN+rVV10 by a mean 0.02 eV (1% of their mean size) and at most 0.15 eV, in 122 cases. It didn't repeat the formation energies.", "On lattice sites, a larger slab moved those differences in rev-vdW-DF2 by a mean 0.11 eV (13% of their mean size) and at most 0.53 eV, in 18 cases, and the formation energies by a mean 0.09 eV (5% of their mean size) and at most 0.59 eV, in 20 cases.", "Between the atoms, a larger slab moved those differences in rev-vdW-DF2 by a mean 0.08 eV (4% of their mean size) and at most 0.37 eV, in 9 cases, and the formation energies by a mean 0.05 eV (4% of their mean size) and at most 0.20 eV, in 9 cases.", "With three times the starts, on the same potential, 1 of 119 states and 1 of 15 tops were new or over 0.05 eV lower."], "states": {"on the face": {"formation_energy_eV": {"from": "H2O less H2, in the gas", "rev-vdW-DF2": -2.72, "RPBE": -2.37, "BEEF-vdW": -2.63, "r²SCAN+rVV10": -2.98, "range": "0.61 eV, 23% of their mean size", "signs": "agree"}, "in_rev-vdW-DF2": {"depth_Å": -1.45, "height_over_the_clean_face's_outermost_atoms_Å": 1.13, "nearest_neighbours_Å": {"Ta": [2.05, 2.05, 2.08]}, "bader_charge_e": -1.2, "largest_move_of_a_film_atom_Å": 0.21, "strain_energy_of_the_film_without_its_guests_on_the_structures_mesh_eV": 0.21, "wavenumbers_cm-1": "324 382 468", "it_and_its_neighbours_Å": "O 0.00 0.00 1.13; Ta 0.88 -1.51 0.06; Ta -1.71 0.33 0.06; Ta 1.03 1.46 0.07"}}, "shallow": {"formation_energy_eV": {"from": "H2O less H2, in the gas", "rev-vdW-DF2": -0.9, "RPBE": -0.3, "BEEF-vdW": -0.58, "r²SCAN+rVV10": -1.18, "range": "0.88 eV, 119% of their mean size", "signs": "agree"}, "energy_over_that_on_the_face_eV": {"rev-vdW-DF2": 1.81, "RPBE": 2.07, "BEEF-vdW": 2.04, "r²SCAN+rVV10": 1.8, "range": "0.27 eV, 14% of their mean size", "signs": "agree"}, "in_rev-vdW-DF2": {"depth_Å": 0.66, "height_over_the_clean_face's_outermost_atoms_Å": -0.96, "nearest_neighbours_Å": {"Ta": [2.03, 2.07, 2.24, 2.24, 2.3, 2.3]}, "bader_charge_e": -1.36, "largest_move_of_a_film_atom_Å": 0.59, "strain_energy_of_the_film_without_its_guests_on_the_structures_mesh_eV": 1.06, "wavenumbers_cm-1": "309 341 621", "it_and_its_neighbours_Å": "O 0.00 0.00 -0.96; Ta 0.88 1.24 0.39; Ta -0.83 -1.17 -2.45; Ta 0.61 -1.94 -0.03; Ta -2.04 -0.08 -0.03; Ta 1.95 -0.03 -2.18; Ta -0.68 1.83 -2.18"}}, "deep": {"formation_energy_eV": {"from": "H2O less H2, in the gas", "rev-vdW-DF2": -1.51, "RPBE": -0.88, "BEEF-vdW": -1.18, "r²SCAN+rVV10": -1.78, "range": "0.90 eV, 67% of their mean size", "signs": "agree"}, "energy_over_that_on_the_face_eV": {"rev-vdW-DF2": 1.2, "RPBE": 1.5, "BEEF-vdW": 1.45, "r²SCAN+rVV10": 1.2, "range": "0.30 eV, 22% of their mean size", "signs": "agree"}, "in_rev-vdW-DF2": {"depth_Å": 3.15, "height_over_the_clean_face's_outermost_atoms_Å": -3.39, "nearest_neighbours_Å": {"Ta": [2.03, 2.04, 2.26, 2.26, 2.29, 2.29]}, "bader_charge_e": -1.36, "largest_move_of_a_film_atom_Å": 0.48, "strain_energy_of_the_film_without_its_guests_on_the_structures_mesh_eV": 0.98, "wavenumbers_cm-1": "342 357 679", "it_and_its_neighbours_Å": "O 0.00 0.00 -3.39; Ta -0.81 -1.15 -1.92; Ta 0.85 1.20 -4.80; Ta 0.68 -1.83 -4.52; Ta -1.95 0.03 -4.53; Ta 1.97 -0.01 -2.21; Ta -0.67 1.85 -2.21"}}}, "barriers": {"rates": "By transition-state theory for one atom, at kT/h over the highest in free energy of the top and the two states, with no tunnelling or count of equivalent paths. Only that atom vibrates, harmonically and as in rev-vdW-DF2, with modes under 50 cm⁻¹ raised to that. At a top it has the two modes across its own motion.", "°C": [200, 300, 400], "from the face to the shallow state": {"route": "PET-MAD's route has 1 saddle.", "inward": {"barrier_eV": {"rev-vdW-DF2": 1.99, "RPBE": 2.17, "BEEF-vdW": 2.16, "r²SCAN+rVV10": 2.03, "range": "0.18 eV, 9% of their mean size"}, "rev-vdW-DF2_zero_point_change_to_the_top_eV": -0.01, "rev-vdW-DF2_prefactor_at_300_°C_per_s": "6.0e+12", "log10_rate_constant_per_s": {"rev-vdW-DF2": [-8.3, -4.6, -2.0], "RPBE": [-10.3, -6.2, -3.4], "BEEF-vdW": [-10.1, -6.1, -3.3], "r²SCAN+rVV10": [-8.8, -5.0, -2.3], "range": [2.0, 1.6, 1.4]}}, "outward": {"barrier_eV": {"rev-vdW-DF2": 0.18, "RPBE": 0.1, "BEEF-vdW": 0.12, "r²SCAN+rVV10": 0.23, "range": "0.13 eV, 83% of their mean size"}, "rev-vdW-DF2_zero_point_change_to_the_top_eV": -0.02, "rev-vdW-DF2_prefactor_at_300_°C_per_s": "6.2e+12", "log10_rate_constant_per_s": {"rev-vdW-DF2": [11.1, 11.4, 11.6], "RPBE": [11.9, 12.1, 12.2], "BEEF-vdW": [11.7, 11.9, 12.1], "r²SCAN+rVV10": [10.5, 10.9, 11.2], "range": [1.4, 1.2, 1.0]}}, "top_in_rev-vdW-DF2": {"depth_Å": 0.12, "height_over_the_clean_face's_outermost_atoms_Å": -0.51, "nearest_neighbours_Å": {"Ta": [2.0, 2.06, 2.07, 2.16]}, "bader_charge_e": -1.31, "largest_move_of_a_film_atom_Å": 0.54, "strain_energy_of_the_film_without_its_guests_on_the_structures_mesh_eV": 1.01, "wavenumbers_cm-1": "397 551", "it_and_its_neighbours_Å": "O 0.00 0.00 -0.51; Ta 1.07 1.55 0.17; Ta 0.72 -1.86 0.02; Ta -2.00 0.08 0.02; Ta -0.63 -0.87 -2.39"}, "minima_on_its_two_sides_in_rev-vdW-DF2": {"outer": {"is": "on the face", "depth_Å": -1.46, "eV_against_the_top_on_the_structures_mesh": -2.03}, "inner": {"is": "shallow", "depth_Å": 0.66, "eV_against_the_top_on_the_structures_mesh": -0.21}}}, "from the shallow state to the deep state": {"route": "PET-MAD's route has 3 saddles, of which DFT tried the highest 3.", "inward": {"barrier_eV": {"rev-vdW-DF2": 0.84, "RPBE": 0.76, "BEEF-vdW": 0.8, "r²SCAN+rVV10": 0.93, "range": "0.17 eV, 20% of their mean size"}, "rev-vdW-DF2_zero_point_change_to_the_top_eV": -0.01, "rev-vdW-DF2_prefactor_at_300_°C_per_s": "5.2e+12", "log10_rate_constant_per_s": {"rev-vdW-DF2": [3.8, 5.4, 6.5], "RPBE": [4.7, 6.1, 7.1], "BEEF-vdW": [4.3, 5.8, 6.8], "r²SCAN+rVV10": [2.9, 4.6, 5.8], "range": [1.8, 1.5, 1.3]}}, "outward": {"barrier_eV": {"rev-vdW-DF2": 1.45, "RPBE": 1.33, "BEEF-vdW": 1.39, "r²SCAN+rVV10": 1.53, "range": "0.20 eV, 14% of their mean size"}, "rev-vdW-DF2_zero_point_change_to_the_top_eV": -0.02, "rev-vdW-DF2_prefactor_at_300_°C_per_s": "5.9e+12", "log10_rate_constant_per_s": {"rev-vdW-DF2": [-2.6, 0.1, 2.0], "RPBE": [-1.3, 1.2, 2.9], "BEEF-vdW": [-1.9, 0.7, 2.5], "r²SCAN+rVV10": [-3.4, -0.6, 1.4], "range": [2.1, 1.8, 1.5]}}, "top_in_rev-vdW-DF2": {"depth_Å": 1.48, "height_over_the_clean_face's_outermost_atoms_Å": -1.53, "nearest_neighbours_Å": {"Ta": [1.97, 2.02, 2.02, 2.08]}, "bader_charge_e": -1.29, "largest_move_of_a_film_atom_Å": 0.38, "strain_energy_of_the_film_without_its_guests_on_the_structures_mesh_eV": 1.15, "wavenumbers_cm-1": "537 568", "it_and_its_neighbours_Å": "O 0.00 0.00 -1.53; Ta 0.35 0.49 0.34; Ta 1.76 -0.64 -2.27; Ta -1.19 1.45 -2.27; Ta -1.13 -1.60 -2.21"}, "minima_on_its_two_sides_in_rev-vdW-DF2": {"outer": {"is": "shallow", "depth_Å": 0.68, "eV_against_the_top_on_the_structures_mesh": -0.89}, "inner": {"is": "shallow", "depth_Å": 2.1, "eV_against_the_top_on_the_structures_mesh": -0.78}}}}, "run_times": ["rev-vdW-DF2 single points on a crystal at several volumes in VASP (1 atoms): 398 s on 16 vCPUs (AMD EPYC).", "RPBE single points on a crystal at several volumes in VASP (1 atoms): 25 s on 16 vCPUs (AMD EPYC).", "BEEF-vdW single points on a crystal at several volumes in VASP (1 atoms): 386 s on 16 vCPUs (AMD EPYC).", "r²SCAN+rVV10 single points on a crystal at several volumes in VASP (1 atoms): 97 s on 16 vCPUs (AMD EPYC).", "a search with the learned potential PET-MAD, 6 runs (48 to 49 atoms): 18 to 1,035 s each on 16 vCPUs (AMD EPYC, Intel Xeon).", "rev-vdW-DF2 relaxation of a slab in VASP, with the learned potential PET-MAD choosing the steps, 9 runs (48 to 49 atoms): 708 to 1,463 s each on 16 vCPUs (AMD EPYC, Intel Xeon).", "rev-vdW-DF2 single point on a slab in VASP, with Bader's charges by critic2, 8 runs (48 to 49 atoms): 361 to 750 s each on 16 vCPUs (AMD EPYC, Intel Xeon).", "RPBE, BEEF-vdW and r²SCAN+rVV10 single points on a slab in VASP, 6 runs (48 to 49 atoms): 1,863 to 2,900 s each on 16 vCPUs (AMD EPYC).", "rev-vdW-DF2 test for spin in VASP (48 atoms): 1,242 s on 16 vCPUs (AMD EPYC).", "rev-vdW-DF2 test for spin, force constants of a guest, and single point without it in VASP, 5 runs (49 atoms): 1,892 to 2,706 s each on 16 vCPUs (AMD EPYC).", "rev-vdW-DF2 search for a saddle in VASP, with the learned potential PET-MAD choosing the steps, 4 runs (49 atoms): 1,204 to 2,052 s each on 16 vCPUs (AMD EPYC, Intel Xeon).", "rev-vdW-DF2 relaxations from a saddle's two sides in VASP, with the learned potential PET-MAD choosing the steps, 2 runs (49 atoms): 2,312 to 2,944 s each on 16 vCPUs (Intel Xeon).", "rev-vdW-DF2 band between two minima in VASP, with the learned potential PET-MAD choosing the steps (49 atoms): 910 s on 32 vCPUs (Intel Xeon).", "rev-vdW-DF2 relaxation of a molecule, and its single points in four functionals, in VASP, 2 runs (2 to 3 atoms): 132 to 209 s each on 16 vCPUs (AMD EPYC)."]}